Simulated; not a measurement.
{"formula": "Sr2Rh3Sb2", "space_group": "C2/m", "property": "orbital make-up of the electronic states", "method": {"name": "r²SCAN, with Löwdin's projections of the states", "program": "our DFT code", "known_error": "In our tests on 61 crystals, our DFT code and VASP agreed within 0.05 eV on a centre and 1 point on a share nine times in ten, but another choice of orbitals often changes a share by 10 to 60% of itself, and typically moves a centre by 0.1 eV, or by 0.3 for an early metal's d and 0.7 for a metal's p."}, "notes": ["Our DFT code projects the states on free atoms' orbitals, made orthogonal by Löwdin's method, and our own script averages over energy, so counts and shares are approximate.", "A shell's centre is the mean energy of the middle 80% of its filled states, over all its element's atoms, and its marks are the means around their 10% and 90% points. Its count includes its share of the bonds, so a formally empty shell has one too.", "Energies are from the Fermi level, and states are counted down to −12 eV, or −17 for Sb 5s and Sb 5p. A shell may have gaps between its marks, so its centre is a mean and needn't be a level. Weight in a distant band can pull a mark far out, and the centre too.", "Densities of states are of both spins, and are converged to about 5%, except beside narrow peaks and in dips. Those at the Fermi level are averaged over about 0.1 eV, so beside a steep edge they take in its tail.", "The rest of the states lies in shells that aren't named, such as most elements' outer s, or in no orbital, as between the atoms. Most metals' empty p shells aren't projected on, so their neighbours' counts and shares take in part of that weight.", "The empty d shell of Sr is projected on for the shares, and not for the counts.", "The d shell of Sr is wide enough to take in part of the neighbours' states, so its weight at the Fermi level can be too high.", "These states are calculated without spin–orbit coupling, which would split Sb 5p."], "structure": {"cell": {"a": 11.865, "b": 4.162, "c": 7.324, "beta": 114.33}, "sites": [["Sr", "4i", 0.3722, 0, 0.2539], ["Rh", "2a", 0, 0, 0], ["Rh", "4i", 0.1575, 0, 0.4334], ["Sb", "4i", 0.3599, 0, 0.7815]], "relaxed_in": "r²SCAN", "starting_structure": "a calculated one from the Alexandria database"}, "values": {"filled_shells": {"Rh 4d": {"electrons_per_atom": 8.7, "centre_eV": -2.01, "lower_mark_eV": -4.1, "upper_mark_eV": -0.7}, "Sb 5s": {"electrons_per_atom": 1.6, "centre_eV": -10.06, "lower_mark_eV": -10.8, "upper_mark_eV": -5.9}, "Sb 5p": {"electrons_per_atom": 3.7, "centre_eV": -3.56, "lower_mark_eV": -5.2, "upper_mark_eV": -0.9}}, "states_at_the_fermi_level_per_eV_per_atom": 0.54, "mean_states_per_eV_per_atom_in_ranges_from_the_fermi_level": {"−1.5 to 0 eV": 1.13, "−0.3 to 0 eV": 0.63, "0 to 0.3 eV": 0.5, "0 to 1.5 eV": 0.48}, "shares_at_the_fermi_level_percent": {"Rh 4d": 57, "Sb 5p": 21, "Sr 4d": 14, "Sb 5s": 1, "the rest": 8}, "states_at_the_fermi_level_per_eV_per_atom_of_its_element": {"Sr 4d": 0.26, "Rh 4d": 0.72, "Sb 5s": 0.025, "Sb 5p": 0.4}}, "ground_state": {"method": "r²SCAN", "program": "our DFT code", "energy_above_hull_meV_per_atom": 118, "magnetic_order": "none"}, "notes_on_the_results": {"notes": ["Within 1.5 eV of the Fermi level the density of states, per eV and atom and averaged over about 0.1 eV, is highest (2.01) at the lower end of that range. Within 1.5 eV of the Fermi level it is lowest (0.28) at +0.50 eV."]}, "run_times": {"this_property": ["Our DFT code, r²SCAN single point with density of states, 2 runs (7 atoms, 486 k-points, 2,890-point k-mesh for the density of states): 48 to 57 s each on 16 vCPUs (AMD EPYC).", "Of these, the runs added for the analysis of the shells (methods run: r²SCAN) used 15 vCPU-minutes.", "Of these, the runs added for the analysis of the Fermi level (methods run: r²SCAN) used 13 vCPU-minutes.", "A calculation may also rest on runs that weren't added for it."]}}